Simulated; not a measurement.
{"fragment": "CH3C(CH3)NCCH3", "formula": "C5H9N", "face": "θ-CuAl₂(101)", "about": "Part of a network of reactions for the thermal atomic layer deposition of CuAl2 on itself. The slab was cut from the crystal at rev-vdW-DF2's lattice (a = 6.044, c = 4.870 Å), and is 6.3 Å thick, with its lowest 42% of atoms held and Al and Cu outermost. In rev-vdW-DF2 its surface energy is 20% above that of the lowest face that was tried, (001), at chemical potentials midway between those of the film's equilibria with its two neighbouring solids. In rev-vdW-DF2's tests of this slab with Cl, CO and an adatom, a finer k-mesh than the energies' moved an energy of adsorption by up to 0.03 eV (2.5%), a wider cell (where the site was the same) by 0.01 eV (1.1%), and more held layers by 0.11 eV (10.4%), where the percentages are of those energies' mean size. By rev-vdW-DF2's static energies this ending would take up more Al even at the film's Al-poor limit, so a lone fragment here binds to a face that would probably be partly covered. The film is taken to be this form of the crystal, though it may grow in another, or be amorphous.", "method": "Plane-wave PAW DFT. rev-vdW-DF2 made the structures and vibrations, from starts that learned potentials proposed, and r²SCAN+rVV10, optB88-vdW and RPBE are single points on those structures. optB88-vdW is close kin to rev-vdW-DF2, so their agreement shows little, and RPBE has no dispersion, so it binds large fragments too weakly. A star marks what is adsorbed. Each fragment is alone in its cell on a clean face, where a film that grows is crowded and rough. Energies are electronic, with no zero-point energy unless they say so. The slab is Al48Cu24, with its lowest 30 atoms held, in a cell of 1.41 nm² by 25 Å, with a dipole correction. Its k-mesh is 2×2 shifted for structures and 3×3 shifted for energies, which are extrapolated from a Gaussian smearing of 0.2 eV. Each energy had a search for lower electronic states. rev-vdW-DF2's also tested for a magnet, and the other methods have spin only where it found one. Free molecules and solids were relaxed in rev-vdW-DF2 too, in cells and meshes of their own, and each method has one cutoff for them and the slab. Atoms count as bonded within 1.22 times the sum of their covalent radii plus 0.1 Å, and hollows of different stacking aren't told apart. Wavenumbers are with the slab held still, so by the reduced mass the stretch of a bond to one of its atoms is too low, by up to about half where that atom is much the lighter.", "search": "The learned potential PET-MAD relaxed 112 starts, which were made by docking it at random sites. It then tried 96 changes to the lowest. Another learned potential relaxed 144 more starts. DFT relaxed 5 of the proposed structures.", "known_errors": ["Against 9 binding energies of H, O and small molecules on Ru, Rh and Ir, derived from measurements, the mean absolute error was 0.33 eV (29% of the mean size) in rev-vdW-DF2, 0.49 (43%) in r²SCAN+rVV10, 0.33 (29%) in optB88-vdW and 0.29 (25%) in RPBE. In rev-vdW-DF2, all of them were too strong. RPBE's error is mostly that of NH₃ and two alkanes, which it binds too weakly or not at all. In rev-vdW-DF2, 7 differences between them of over 0.2 eV (0.61 on average) were 25% off, and 100% had the right sign. So rev-vdW-DF2 missed our pass mark (0.2 eV and 25%, with differences under 50% off and 85% right in sign). Trends between faces are barely tested. No measured case had a halogen, a precursor or a large ligand, or was on Mo or a compound.", "A random 75 early fragments were searched again, about three times as hard and from another seed. In rev-vdW-DF2 that found a state over 0.1 eV lower (3% of a mean formation energy) in 6 of them, by at most 0.8 eV. The larger ones among them had had about 50 to 65 starts on PET-MAD, where later ones have 112."], "first_starts_that_became_something_else_on_PET-MAD": {"cyclo[C(CH3)2C(CH3)N]*": 1}, "formation_energy_eV": {"reaction": "5 CH4(g) + NH3(g) → CH3C(CH3)NCCH3* + 7 H2(g)", "rev-vdW-DF2": 4.56, "r²SCAN+rVV10": 5.16, "optB88-vdW": 4.42, "RPBE": 6.33, "range": "1.91 eV, 37% of their mean size (0.74 eV without RPBE)", "signs": "agree"}, "in_rev-vdW-DF2": {"bonded": "C to 1 Al and 1 Cu; N to 1 Al", "bonds_to_the_slab_Å": {"C5–Al(s)": [1.99], "C5–Cu(s)": [2.08], "N6–Al(s)": [2.01]}, "own_bonds_Å": {"C1–C5": 1.52, "C5–N6": 1.45, "N6–C7": 1.31, "C7–C8": 1.5, "C7–C12": 1.49}, "bader_charge_e": -1.14, "bader_charges_e": {"C1": 0.03, "C5": -0.5, "N6": -1.38, "C7": 0.58, "C8": 0.01, "C12": 0.01}, "work_function_eV": {"clean": 4.6, "with_it": 3.91}, "d_band_centre_of_the_bonded_atoms_when_clean_eV": -3.3, "largest_move_of_a_slab_atom_Å": 0.52, "poses_and_their_eV_above_it_on_the_structures_mesh": [["C to 1 Al and 1 Cu; N to 1 Al", 0.0], ["C to 1 Al and 1 Cu; N to 1 Al and 1 Cu; C to 1 Al", 0.04], ["C to 1 Al and 1 Cu; N to 1 Al", 0.04], ["C to 1 Al and 1 Cu; N to 1 Al and 1 Cu; C to 1 Al", 0.05], ["C to 1 Al and 1 Cu; N to 1 Al", 0.08]], "structure_Å": "C1 0.00 0.00 2.43; H2 -0.72 -0.72 2.02; H3 -0.56 0.61 3.17; H4 0.77 -0.57 2.99; C5 0.65 0.77 1.30; N6 1.92 1.41 1.56; C7 2.20 2.03 2.68; C8 1.13 2.48 3.63; H9 0.88 1.73 4.39; H10 0.20 2.71 3.07; H11 1.47 3.38 4.15; C12 3.59 2.43 3.03; H13 4.34 1.89 2.44; H14 3.74 3.51 2.88; H15 3.77 2.23 4.10; Cu(s) 0.97 -0.50 -0.31; Al(s) -0.42 1.75 -0.07; Al(s) 2.89 1.25 -0.19"}, "run_times": ["a search for a fragment's poses with the learned potential PET-MAD (87 atoms): 992 s on 16 vCPUs (Intel Xeon).", "relaxations with a learned potential, and not DFT (87 atoms): 13 s on one shared H100.", "rev-vdW-DF2 relaxation of a slab, 6 runs (72 to 87 atoms): 53 to 417 s each on 16 vCPUs (AMD EPYC, Intel Xeon).", "rev-vdW-DF2 single point on a slab, with a search for lower electronic states, 4 runs (72 to 87 atoms): 18 to 433 s each on 16 vCPUs (AMD EPYC, Intel Xeon).", "r²SCAN+rVV10 single point on a slab, with a search for lower electronic states, 2 runs (72 to 87 atoms): 183 to 322 s each on 16 vCPUs (AMD EPYC, Intel Xeon).", "optB88-vdW single point on a slab, with a search for lower electronic states, 2 runs (72 to 87 atoms): 32 to 105 s each on 16 vCPUs (Intel Xeon).", "RPBE single point on a slab, with a search for lower electronic states, 2 runs (72 to 87 atoms): 27 to 71 s each on 16 vCPUs (AMD EPYC, Intel Xeon).", "rev-vdW-DF2 force constants of an adsorbate by finite differences in the DFT code, 3 runs (87 atoms): 501 to 905 s each on 16 vCPUs (AMD EPYC, Intel Xeon)."]}